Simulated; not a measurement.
{"formula": "CaPdF5", "space_group": "C2/c", "property": "effective masses", "method": {"name": "r²SCAN without spin–orbit coupling or phonons, as the bare bands' conductivity masses, averaged over each edge's carriers at 300 K", "program": "The DFT code and BoltzTraP2 26.3.1", "known_error": "We have no test on magnets, whose masses depend strongly on the functional."}, "notes": ["A carrier's mass is the harmonic mean over directions.", "The distance to the next band is the least at one k-point, among the states within 0.1 eV of the edge.", "The moments are held in their order, which a real crystal may have lost at 300 K. Another order, even of nearly the same energy, can halve or double a heavy mass.", "Values are capped at 50 mₑ. A heavier mass is only rough, and the interpolation's noise can make it far too light.", "Coordinates of k are in the reciprocal axes of the conventional cell.", "The remaining notes are on the crystal's structure and ground state.", "r²SCAN can choose the wrong magnetic order, or give one to a crystal that really has none."], "caution": "Some of these results are doubtful; see the notes after them.", "structure": {"cell": {"a": 9.207, "b": 6.43, "c": 8.121, "beta": 116.32}, "sites": [["Ca", "4e", 0, 0.4574, 0.25], ["Pd", "4a", 0, 0, 0], ["F", "4e", 0, 0.0973, 0.25], ["F", "8f", 0.0081, 0.3055, -0.028], ["F", "8f", 0.2338, 0.0145, 0.6202]], "relaxed_in": "r²SCAN", "starting_structure": "a calculated one from the Open Quantum Materials Database"}, "values": {"electron_mass_mₑ": 3.0, "electron_masses_by_direction_mₑ": {"along b": 1.4, "at 7° from the normal to the bc plane": 5.4, "at 7° from c": 9.2}, "electron_density_of_states_mass_mₑ": 3.5, "effective_density_of_conduction_states_at_300_K_per_cm3": 1.7e+20, "conduction_bottom_at": "zone-boundary point k = (1, 0, 0)", "distance_to_the_next_conduction_band_of_its_spin_eV": 0.25, "hole_mass_mₑ": 1.4, "hole_masses_by_direction_mₑ": {"along c": 0.52, "along b": 4.2, "normal to the bc plane": "over 50"}, "hole_density_of_states_mass_mₑ": 5.1, "effective_density_of_valence_states_at_300_K_per_cm3": 2.9e+20, "valence_top_at": "zone-boundary point k = (0.5, 0.5, −0.5)", "distance_to_the_next_valence_band_of_its_spin_eV": 0.95}, "ground_state": {"method": "r²SCAN", "program": "dft", "energy_above_hull_meV_per_atom": 23, "magnetic_order": "antiferromagnetic"}, "notes_on_the_results": {"notes": ["Holes, whose edge lies at the zone-boundary point k = (0.5, 0.5, −0.5): 0.52 mₑ along c, 4.16 along b and 300 normal to the bc plane, with a harmonic mean of 1.38. Their density-of-states mass, with all bands and valleys, is 5.06 mₑ. At the edge's own wavevector, the next band of its spin lies 1.12 eV lower. Among the states within 0.1 eV of the edge, that vertical distance falls to about 0.95 eV.", "The gap of these bands, 1.03 eV, is well under HSE06's, 2.76, so their edges may be other states than the real ones, or have other shapes.", "The remaining notes are on the crystal's structure and ground state.", "The crystal's relaxation moved far from the starting structure.", "Without a U, the gap in r²SCAN of a compound with moments on an open d shell can be several times too narrow."]}, "run_times": {"this_property": ["r²SCAN single point with band energies, 5 runs (14 atoms, 189 k-points, spin-polarised): from 18 s (bands at 133 k-points) to 64 s (bands at 266 k-points) on 16 vCPUs, summing to 4.4 min.", "BoltzTraP2, band interpolation and Boltzmann transport (14 atoms, 6 bands, 654 irreducible k-points): 10 s on 4 vCPUs (Intel Xeon).", "Together these used 71 vCPU-minutes."]}}